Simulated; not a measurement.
{"formula": "Pd3Sn", "space_group": "Pm-3m", "property": "electron–phonon coupling and superconductivity", "method": {"name": "An attempt at harmonic phonons and their coupling to the electrons by linear response in PBEsol, with spin–orbit coupling, and then at the isotropic Eliashberg equations, with an assumed μ* of 0.13, the conventional value (arXiv:cond-mat/9604124), which we take at the phonons' root mean square energy", "program": "dft"}, "notes": ["The second relaxation has no spin–orbit coupling.", "It's in PBEsol since we don't run r²SCAN's linear response with spin–orbit coupling."], "caution": "Some of these results are doubtful; see the notes after them.", "structure": {"cell": {"a": 4.002}, "sites": [["Pd", "3c", 0, 0.5, 0.5], ["Sn", "1a", 0, 0, 0]], "relaxed_in": "r²SCAN", "starting_structure": "a measured one from the Crystallography Open Database"}, "values": {"electron_phonon_coupling_lambda": null, "superconducting_temperature_K": null}, "ground_state": {"method": "r²SCAN", "program": "dft", "energy_above_hull_meV_per_atom": 0, "magnetic_order": "none"}, "notes_on_the_results": {"notes": ["No value is given. Its Fermi surface has features that are too fine for the mesh. There were 3 runs, in which the phonons' mesh, the k-points and the Fermi surface's mesh stood for supercells of the following widths. At 12, 36 and 95 Å, the Fermi surface wasn't well resolved, and λ was 0.18. At 12, 36 and 127 Å, the same happened. At 12, 36 and 167 Å, the same happened. No larger mesh was tried, by our limits on a calculation's memory and time.", "The run's numbers follow all the same. They may be far off.", "The DFT code relaxed the crystal again in PBEsol, where its volume is 2.1% smaller. Linear response gave its harmonic phonons and their coupling to the electrons, with spin–orbit coupling, on a mesh that stands for a supercell 12 Å wide. The electrons' smearing of 0.4 eV, with which the phonons were calculated, can hide a weak charge-density wave. For the sums over the Fermi surface, the phonons and their coupling were interpolated onto a much denser mesh.", "Coupling: λ = 0.18, with 0.38 states per eV per atom at PBEsol's Fermi level. The phonons that couple have a logarithmic mean of 10.0 meV and a root mean square of 13.5 meV, so λ⟨ω²⟩ = 32 meV². That product goes inversely as the mass of the atoms that move, so it weighs light atoms most, and compares the strength of scattering only between crystals of like masses. The highest phonon is 26.7 meV.", "Phonons under 12.5 meV give half of λ. By wavevector, the 8% of the zone that couples most strongly gives half. The three lowest of the 12 branches give 49%. By the atoms that move, Pd gives 0.13 and Sn gives 0.04.", "Transition: the isotropic Eliashberg equations give none down to 0.1 K with an assumed repulsion of μ* = 0.13, or even 0.10.", "The coupling makes the electrons 1 + λ = 1.18 times as heavy, and with that their heat capacity over the temperature is γ = 4.23 mJ/(mol K²) per formula unit. The bands alone give a plasma energy of E = 1.7 eV and a Fermi speed of v = 0.21 × 10⁶ m/s, in the mean over directions. With no isotropic transition, no gap, penetration depth or coherence length is given.", "With an eighth of the points on the mesh for the Fermi surface, λ comes out 2% higher. The density of states on the mesh for the Fermi surface is 51% above the converged one, so λ is probably about as much too high. The figure that is given for the states at the Fermi level is the converged one, and not the mesh's. These numbers are from the run at 12, 36 and 167 Å. The phonons were calculated directly at none of the wavevectors that would double the primitive cell, so an instability there could be missed.", "The remaining notes are on the crystal's structure and ground state.", "Learned potentials relaxed some other structures of this formula and put them higher, and DFT didn't calculate them, so one may still be lower.", "Spin–orbit coupling takes the ground state's density of states at the Fermi level from 0.21 to 0.16 per eV per atom."], "on_the_method": {"known_error": "In our tests on 11 heavy superconductors it gave 0.4 to 3.4 times the measured transition temperatures, and typically 0.8 times. Those runs had passed the checks that this one failed."}}, "run_times": {"this_property": ["PBEsol single point (4 atoms, 128 k-points): 5 s on 4 vCPUs (Intel Xeon).", "PBEsol relaxation, 2 runs (4 atoms): 10 s (9×9×9 k-mesh, 5 steps) and 13 s (3,456 k-points, 4 steps) on 4 vCPUs (Intel Xeon).", "PBEsol+SOC DFPT electron–phonon coupling with its ground state, Boltzmann resistivity and Eliashberg equations, 3 runs (4 atoms, 9×9×9 k-mesh, 3×3×3 q-mesh): from 10 min (24×24×24 fine k- and q-mesh) to 16 min (42×42×42 fine k- and q-mesh) on 60 vCPUs (Intel Xeon), summing to 38 min.", "Together these used 38 vCPU-hours."]}}